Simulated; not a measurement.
{"formula": "Nb6FeIn", "space_group": "Pm-3", "property": "magnetocrystalline anisotropy and orbital moments", "method": {"name": "r²SCAN with spin–orbit coupling, by second variation with a local stand-in for r²SCAN's exchange–correlation kernel in the spins' response", "program": "dft", "known_error": "We haven't tested its orbital moments against measurements."}, "notes": ["In the calculated order, spins are opposed in all of the Fe–Fe pairs at 5.21 Å and in none at 7.37 Å. The real crystal's pattern can be another.", "Orbital moments are means over a site's atoms, within atomic spheres, in second variation, and positive where parallel to the atom's spin.", "The finest k-mesh has 125 points, with 157 empty bands and a smearing of 0.1 eV.", "The remaining notes are on the crystal's structure and ground state.", "r²SCAN puts the magnetic metals Cr, Fe and Co too low in energy beside many of their compounds, so one that has been made can seem unstable, most of all where that element is among its competing phases.", "r²SCAN can give a metal moments that are too large, or that the real one lacks, and can choose the wrong order."], "structure": {"cell": {"a": 5.209}, "sites": [["Nb", "6f", 0.2392, 0, 0.5], ["Fe", "1a", 0, 0, 0], ["In", "1b", 0.5, 0.5, 0.5]], "relaxed_in": "r²SCAN", "starting_structure": "a calculated one from the Alexandria database"}, "values": {"anisotropy_constant_MJ_per_m3": null, "orbital_moments_μB": {"spins along a": {"Fe": 0.05}}}, "ground_state": {"method": "r²SCAN", "program": "dft", "energy_above_hull_meV_per_atom": 46, "magnetic_order": "antiferromagnetic"}, "notes_on_the_results": {"notes": ["Spin–orbit coupling is added to the collinear state by second variation. In r²SCAN the spin moments within atomic spheres are Fe ±2.68 μB.", "The crystal and its order are cubic, so to second order in the coupling no direction is favoured. The fourth-order constant that is left isn't calculated. In a metal it is usually some hundredths of a MJ/m³, but can be much more where an atom has a large orbital moment."]}, "run_times": {"this_property": ["r²SCAN single point with force-theorem magnetic anisotropy (16 atoms, 5×5×5 k-mesh, spin-polarised): 42 s on 16 vCPUs (Intel Xeon)."]}}